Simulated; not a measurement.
{"step": "CF2* → CF* + F*", "face": "Ru(0001)", "about": "Part of a network of reactions for the thermal atomic layer deposition of Ru on itself. The slab was cut from the crystal at rev-vdW-DF2's lattice (a = 2.711, c = 4.276 Å), and is 6.4 Å thick, with its lowest 50% of atoms held. In rev-vdW-DF2's tests of this slab with Cl, CO and an adatom, a finer k-mesh than the energies' moved an energy of adsorption by up to 0.01 eV (0.5%), a wider cell (where the site was the same) by 0.01 eV (0.6%), and more held layers by 0.07 eV (3.3%), where the percentages are of those energies' mean size.", "method": "Plane-wave PAW DFT in our DFT code. rev-vdW-DF2 made the structures and vibrations, from starts that learned potentials proposed, and r²SCAN+rVV10, optB88-vdW and RPBE are single points on those structures. optB88-vdW is close kin to rev-vdW-DF2, so their agreement shows little, and RPBE has no dispersion, so it binds large fragments too weakly. A star marks what is adsorbed. Each fragment is alone in its cell on a clean face, where a film that grows is crowded and rough. Energies are electronic, with no zero-point energy unless they say so. The slab is Ru64, with its lowest 32 atoms held, in a cell of 1.02 nm² by 22.5 Å, with a dipole correction. Its k-mesh is 2×2 shifted for structures and 3×3 shifted for energies, which are extrapolated from a Gaussian smearing of 0.2 eV. Each energy had a search for lower electronic states. rev-vdW-DF2's also tested for a magnet, and the other methods have spin only where it found one. Wavenumbers are with the slab held still, so by the reduced mass the stretch of a bond to one of its atoms is too low, by up to about half where that atom is much the lighter. Reactants and products are each at their lowest found, and apart, from runs that aren't among those timed here. Atoms count as bonded within 1.22 times the sum of their covalent radii plus 0.1 Å, and hollows of different stacking aren't told apart.", "search": "The learned potential PET-MAD began 18 scans and 40 guesses with the bonds half made, and refined the lowest, which it also tried at 24 other places. Another learned potential climbed from 32 copies of the lowest tops. DFT tried 1 of the lowest paths, and a lower one may exist. Moves between sites and conformers are taken to be faster than the step. One calculator jumped between all these structures, which is the likely cause of any warning on its trajectory's energy.", "known_errors": ["Against 15 barriers of small molecules on Ru, Rh, Ir and NiAl, derived from measurements (three are those of functionals that match molecular beams, one of them RPBE), the mean absolute error was 0.41 eV (46% of the mean size) in rev-vdW-DF2, 0.50 (55%) in r²SCAN+rVV10, 0.35 (39%) in optB88-vdW and 0.16 (18%) in RPBE. On average rev-vdW-DF2 put the 7 from the gas 0.56 eV (77%) too low, the 5 splittings on the surface 0.29 eV (31%) too low and the 3 recombinations 0.28 eV (22%) too high. In rev-vdW-DF2, 29 differences between them of over 0.2 eV (0.87 on average) were 58% off, and 86% had the right sign. So rev-vdW-DF2 missed our pass mark (0.2 eV and 25%, with differences under 50% off and 85% right in sign). RPBE met it. Trends between faces are barely tested. No measured case had a halogen, a precursor or a large ligand, or was on Mo or a silicide.", "A random 162 steps were searched again on PET-MAD alone, about three times as hard and from another seed. In rev-vdW-DF2 its top was over 0.1 eV lower (about 14% of a typical barrier) in 24, and that much higher in 11. Only 10 of the lower ones were converged saddles that lead to the products, and those were at most 0.5 eV lower.", "As a test of the program alone, VASP made r²SCAN+rVV10 single points on the same structures for 1099 steps of smaller fragments without spin. Its barriers differed from our DFT code's by a mean 0.004 eV (0.6% of their mean size), and by at most 0.03."], "outcome": "The top is a saddle that was converged on DFT's forces, with a negative curvature along its mode. DFT relaxations from its two sides gave the structures before and after it. Those could stop at 0.05 eV/Å, so either may be a shelf and no true minimum.", "top_above_the_reactants_eV": {"rev-vdW-DF2": 0.08, "r²SCAN+rVV10": 0.1, "optB88-vdW": 0.07, "RPBE": 0.12, "range": "0.05 eV, of values near zero (0.03 eV without RPBE)"}, "reaction_energy_eV": {"rev-vdW-DF2": -1.3, "r²SCAN+rVV10": -1.41, "optB88-vdW": -1.3, "RPBE": -1.23, "range": "0.18 eV, 14% of their mean size (0.11 eV without RPBE)", "signs": "agree"}, "rates": {"about": "By transition-state theory, at kT/h over the highest in free energy of the top and the two sides, with no tunnelling, diffusion or count of equivalent paths. Where two fragments meet, a constant is per site, and is to be multiplied by both coverages. The adsorbate's atoms vibrate harmonically on a rigid slab, with imaginary modes and those under 50 cm⁻¹ raised to that, which understates the entropy of what is loosely bound.", "°C": [200, 300, 400], "forward": {"rev-vdW-DF2_zero_point_change_to_the_top_eV": -0.03, "rev-vdW-DF2_prefactor_over_the_top_at_300_°C_per_s": "4.3e+12", "log10_rate_constant_per_s": {"rev-vdW-DF2": [12.0, 12.1, 12.2], "r²SCAN+rVV10": [11.8, 12.0, 12.1], "optB88-vdW": [12.1, 12.2, 12.3], "RPBE": [11.7, 11.9, 12.0], "range": [0.4, 0.3, 0.3], "range_without_RPBE": [0.3, 0.2, 0.2]}}, "backward": {"rev-vdW-DF2_zero_point_change_to_the_top_eV": -0.01, "rev-vdW-DF2_prefactor_over_the_top_at_300_°C_per_s": "3.6e+12", "log10_rate_constant_per_s": {"rev-vdW-DF2": [-2.1, 0.4, 2.3], "r²SCAN+rVV10": [-3.5, -0.6, 1.3], "optB88-vdW": [-2.1, 0.5, 2.3], "RPBE": [-1.7, 0.8, 2.6], "range": [1.8, 1.4, 1.3], "range_without_RPBE": [1.4, 1.1, 1.0]}}}, "in_rev-vdW-DF2": {"apart": {"CF2*": "C to 2 Ru", "CF*": "C to 3 Ru", "F*": "F to 3 Ru"}, "along_the_path": {"before": {"eV_against_the_top_on_the_structures_mesh": -0.09, "parting_F1–C2_Å": 1.44, "bonded": "C to 2 Ru"}, "top": {"eV_against_the_top_on_the_structures_mesh": 0.0, "parting_F1–C2_Å": 1.75, "bonded": "F to 1 Ru; C to 2 Ru"}, "after": {"eV_against_the_top_on_the_structures_mesh": -1.04, "parting_F1–C2_Å": 4.72, "bonded": "F to 3 Ru; C to 3 Ru"}}, "at_the_top": {"bonds_to_the_slab_Å": {"F1–Ru(s)": [2.13], "C2–Ru(s)": [2.02, 2.02]}, "own_bonds_Å": {"F1–C2": 1.75, "C2–F3": 1.32}, "bader_charge_e": -0.69, "bader_charges_e": {"F1": -0.56, "C2": 0.5, "F3": -0.63}, "work_function_eV": {"clean": 5.3, "with_it": 5.57}, "d_band_centre_of_the_bonded_atoms_when_clean_eV": -1.46, "largest_move_of_a_slab_atom_Å": 0.09, "wavenumbers_cm-1": "301i 129 135 151 272 353 476 500 1123", "structure_Å": "F1 0.00 0.00 2.07; C2 0.00 -1.67 1.55; F3 0.00 -2.20 2.77; Ru(s) 0.00 0.55 0.01; Ru(s) 1.37 -1.86 0.09; Ru(s) -1.38 -1.85 0.09"}}, "run_times": ["a search for a fragment's poses with the learned potential PET-MAD (67 atoms): 329 s on 16 vCPUs (AMD EPYC).", "a search for a step's saddles with the learned potential PET-MAD (67 atoms): 475 s on 16 vCPUs (AMD EPYC).", "rev-vdW-DF2 search for a saddle and its ends in our DFT code, with the learned potential PET-MAD choosing the steps (67 atoms): 390 s on 16 vCPUs (AMD EPYC).", "rev-vdW-DF2 relaxation of a slab in our DFT code (64 atoms): 29 s on 16 vCPUs (AMD EPYC).", "rev-vdW-DF2 single point on a slab in our DFT code, with a search for lower electronic states, 3 runs (64 to 67 atoms): 16 to 310 s each on 16 vCPUs (AMD EPYC).", "r²SCAN+rVV10 single point on a slab in our DFT code, with a search for lower electronic states, 2 runs (64 to 67 atoms): 130 to 181 s each on 16 vCPUs (AMD EPYC).", "optB88-vdW single point on a slab in our DFT code, with a search for lower electronic states, 2 runs (64 to 67 atoms): 32 to 50 s each on 16 vCPUs (AMD EPYC).", "RPBE single point on a slab in our DFT code, with a search for lower electronic states, 2 runs (64 to 67 atoms): 24 to 47 s each on 16 vCPUs (AMD EPYC, Intel Xeon).", "searches for saddles and their ends with a learned potential, and not DFT (67 atoms): 17 s on one shared H100.", "rev-vdW-DF2 force constants of an adsorbate by finite differences in our DFT code (67 atoms): 259 s on 16 vCPUs (AMD EPYC)."]}